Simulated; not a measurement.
{"formula": "YbMgNiH4", "space_group": "P2_13", "property": "effective masses", "method": {"name": "r²SCAN without spin–orbit coupling or phonons, as the bare bands' conductivity masses, averaged over each edge's carriers at 300 K", "program": "The DFT code and BoltzTraP2 26.3.1"}, "notes": ["The distance to the next band is the least at one k-point, among the states within 0.1 eV of the edge.", "Spin–orbit coupling on its heavy atoms can change the masses markedly.", "Spin–orbit coupling splits a degenerate valence top, and in our tests on nine cubic crystals made the holes' density-of-states mass 1.8 times lighter.", "Values are capped at 50 mₑ. A heavier mass is only rough, and the interpolation's noise can make it far too light.", "r²SCAN puts ytterbium's filled 4f states too high, so the holes here may be theirs where a real crystal's aren't.", "Coordinates of k are in the reciprocal axes of the conventional cell.", "The remaining notes are on the crystal's structure and ground state.", "r²SCAN binds trivalent Yb too weakly, by about 0.6 eV for each Yb atom beyond its usual error, and divalent YbCl₂ by 0.4, in our tests against measurement.", "r²SCAN puts ytterbium's filled 4f states too high, so the real gap may be much wider than r²SCAN's.", "With spin–orbit coupling a gap in r²SCAN is usually too narrow, so it needn't be nearer the real one than the gap without."], "caution": "Some of these results are doubtful; see the notes after them.", "values": {"electron_mass_mₑ": 1.4, "electron_density_of_states_mass_mₑ": 5.5, "effective_density_of_conduction_states_at_300_K_per_cm3": 3.3e+20, "conduction_bottom_at": "near k = (0.44, 0, 0)", "distance_to_the_next_conduction_band_eV": 0.0, "hole_mass_mₑ": "over 50", "hole_density_of_states_mass_mₑ": "over 50", "valence_top_at": "M", "distance_to_the_next_valence_band_eV": 0.0}, "structure": {"cell": {"a": 6.608}, "sites": [["Yb", "4a", 0.3501, 0.3501, 0.3501], ["Mg", "4a", 0.6585, 0.6585, 0.6585], ["Ni", "4a", 0.0444, 0.0444, 0.0444], ["H", "4a", 0.9069, 0.9069, 0.9069], ["H", "12b", 0.0604, 0.5584, 0.2408]], "relaxed_in": "r²SCAN", "starting_structure": "a calculated one from the Materials Project"}, "ground_state": {"method": "r²SCAN", "program": "dft", "energy_above_hull_meV_per_atom": 24, "magnetic_order": "none"}, "notes_on_the_results": {"notes": ["Holes, whose edge lies at M: 100 mₑ in all directions. Their density-of-states mass, with all bands and valleys, is 60 mₑ. Two bands meet at the edge.", "The gap of these bands, 0.72 eV, is well under HSE06's, 2.30, so their edges may be other states than the real ones, or have other shapes."], "on_the_method": {"known_error": "We have no test on bands as narrow as its holes', whose masses depend strongly on the functional, and whose real carriers often hop as small polarons."}}, "run_times": {"this_property": ["r²SCAN single point with band energies, 6 runs (28 atoms, 5×5×5 k-mesh): from 21 s (bands at 22 k-points) to 1.8 min (bands at 320 k-points) on 16 vCPUs (AMD EPYC), summing to 6.1 min.", "r²SCAN single point with band energies (28 atoms, 5×5×5 k-mesh, bands at 1 k-point): 30 s on 4 vCPUs (AMD EPYC).", "BoltzTraP2, band interpolation and Boltzmann transport (28 atoms, 32 bands, 425 irreducible k-points): 35 s on 4 vCPUs (AMD EPYC).", "Together these used 1.7 vCPU-hours."]}}